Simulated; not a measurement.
{"formula": "SnGeTe2", "space_group": "R3m", "property": "point defect", "of": {"defect": "Te on Ge's site"}, "method": {"name": "HSE06 supercell at one k-point, with the atoms held where r²SCAN+rVV10 left them after a search in PBEsol, and corrected for its size", "program": "VASP 6.6.1, with our DFT code for the band gap and the permittivities, and pydefect 0.10.1 for the correction", "known_error": "This sort of defect wasn't checked systematically, but donors' levels deeper than 0.1 eV were 0.3 eV from measured ones on average, and anion vacancies' 0.5 eV."}, "notes": ["Charges from +2 to 0 were calculated, in a supercell of 48 atoms whose images lie 12.0 Å apart. There, at one mean-value k-point, away from Γ, VASP relaxed nine defect structures with PBEsol, and then, with r²SCAN+rVV10, the best at each charge that the defect held. A relaxation stops, often at its first step in the second functional, once it is predicted to gain under 4 meV more in the first or 8 meV in the second, and that gain is counted. One that runs out of steps may have up to 50 meV left. The size correction (after Kumagai and Oba) uses a static permittivity of 23 to 30 by axis.", "Only the nearest neighbours are listed, so longer bonds may be left out.", "The remaining notes are on the crystal's structure and ground state.", "With spin–orbit coupling a gap in r²SCAN+rVV10 is usually too narrow, so it needn't be nearer the real one than the gap without."], "caution": "Some of these results are doubtful; see the notes after them.", "structure": {"cell": {"a": 4.184, "c": 24.708}, "sites": [["Sn", "3a", 0, 0, 0], ["Ge", "3a", 0, 0, 0.1752], ["Te", "3a", 0, 0, 0.5974], ["Te", "3a", 0, 0, 0.7841]], "relaxed_in": "r²SCAN+rVV10", "starting_structure": "a calculated one from the Alexandria database"}, "values": {"host_band_gap_eV": 0.28, "stable_charges": [0], "further_charges_may_be_stable": true, "transition_levels": []}, "ground_state": {"method": "r²SCAN+rVV10", "program": "our DFT code", "energy_above_hull_meV_per_atom": 63, "magnetic_order": "none"}, "notes_on_the_results": {"notes": ["VASP then ran HSE06 on one of the defect's structures and on the perfect cell, with the atoms held. Those are the states that were stable in r²SCAN or might become so, and the hybrid hasn't tested any other charge. The valence-band top is the perfect cell's highest level, moved by r²SCAN's step from its k-point to the true top, and the gap of 0.3 eV is HSE06's by our DFT code. Spin–orbit coupling is left out, and may narrow that gap by up to a few tenths of an eV.", "The defect is neutral at every Fermi level, with no level found in the gap. No positive state was found to be stable in the gap. No negative state was found to be stable in the gap.", "Counting from the valence-band top, the study from r²SCAN+rVV10's energies, in the same gap, has no level in the gap.", "At a charge of 0, it has 4 Te at 2.85 to 3.30 Å, where Ge had 6 Te at 2.81 to 3.26 Å (of which 2 Te are now 3.76 to 3.86 Å away), and one Te atom has moved 0.9 Å away from the defect's site.", "No run was made at a negative charge, since the search stops where PBEsol shows no level of the defect's own for more electrons, so such a state isn't ruled out.", "The remaining notes are on the crystal's structure and ground state.", "Another structure of this formula, one from Alexandria in space group R-3m, lies 27 meV per atom below the crystal.", "In r²SCAN+rVV10, a gap as narrow as this crystal's is often half the real one, or less."]}, "run_times": {"this_property": ["Our DFT code, r²SCAN single point, 2 runs (4 atoms): 3 s (100 k-points) and 6 s (392 k-points) on 4 vCPUs (AMD EPYC).", "Our DFT code, r²SCAN single point with band energies, 6 runs (4 atoms): from 4 s (242 k-points, bands at 9 k-points) to 9 s (242 k-points, bands at 151 k-points) on 4 vCPUs (AMD EPYC), summing to 40 s.", "Our DFT code, HSE06 single point with band energies (4 atoms, 196 k-points, bands at 7 k-points): 1.7 min on 16 vCPUs (AMD EPYC).", "Our DFT code, r²SCAN DFPT Γ-point phonons, permittivity and Born charges with their ground state (4 atoms, 242 k-points, 1,024-point k-mesh for the density and further k-points of its own for the field's response): 35 s on 16 vCPUs (AMD EPYC).", "pydefect, finite-size charge corrections, 5 runs: 2 to 3 s each on 4 vCPUs, summing to 14 s.", "Its runs, timed or not, include those on the perfect crystal, and the semilocal search for the defect's structures."]}}